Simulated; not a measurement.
{"formula": "Ba2MgAu4Al3", "space_group": "P-4m2", "property": "Bader charges", "method": {"name": "r²SCAN, with Bader's analysis of the density", "program": "our DFT code", "known_error": "In our tests on over 100 crystals, our DFT code's and VASP's mean charges of an element differed by 0.01 e in the median, and by about 0.3 e at most, in perchlorates, where our DFT code's match a calculation with all the electrons."}, "notes": ["Sites are numbered by element in the order of the structure's list, and are given only where an element's atoms differ by 0.05 e or more.", "A Bader charge is not an oxidation state: in a salt it's usually smaller, and in an alloy it also counts how the atoms share the space.", "Our own script averages the atoms' charges, and gives any maximum of the density on a bond between two like atoms of a non-metal or metalloid to those atoms.", "Electrons between the atoms, as in an electride, count as an atom's unless the density has a maximum there.", "The values leave out spin–orbit coupling."], "values": {"mean_charges_e": {"Ba": 1.27, "Mg": 1.48, "Au": -2.01, "Al": 1.34}, "charges_of_unlike_sites_e": {"Au1": -1.62, "Au2": -1.66, "Au3": -2.38, "Al1": 1.09, "Al2": 1.46}, "mean_basin_volumes_Å3": {"Ba": 25.8, "Mg": 7.5, "Au": 34.5, "Al": 11.9}}, "structure": {"cell": {"a": 4.717, "c": 10.461}, "sites": [["Ba", "2g", 0, 0.5, 0.2545], ["Mg", "1a", 0, 0, 0], ["Au", "1c", 0.5, 0.5, 0.5], ["Au", "1d", 0, 0, 0.5], ["Au", "2g", 0, 0.5, 0.8687], ["Al", "1b", 0.5, 0.5, 0], ["Al", "2g", 0, 0.5, 0.6158]], "relaxed_in": "r²SCAN", "starting_structure": "a calculated one from the Alexandria database"}, "ground_state": {"method": "r²SCAN", "program": "our DFT code", "energy_above_hull_meV_per_atom": 43, "magnetic_order": "none"}, "run_times": {"this_property": ["Our DFT code, r²SCAN single point with Bader charges (10 atoms, 384 k-points): 46 s on 4 vCPUs (AMD EPYC)."]}}